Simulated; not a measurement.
{"formula": "PdAuF6", "space_group": "P-1", "property": "relaxed structure and formation energy", "method": {"name": "r²SCAN", "program": "dft", "known_error": "On layered and molecular crystals in our tests, it missed measured formation enthalpies by 0.09 eV per atom on average, and without dispersion forces made volumes 4% too large. Its competing phases and elements may have used any of our builds. Put on one zero, their energies agreed within 0.13 meV per atom in nine of ten, but about one magnetic run in fifty ended in another state."}, "notes": ["The values with spin–orbit coupling rest on a further run, with no atom moved and the spins started along c. All the others leave it out.", "The hull is built from a list of measured and predicted phases of these elements, in the same method. Most of those were relaxed by a learned potential and then loosely by DFT, which in a few left the potential's cell as it was.", "In our tests the cohesive energies of 22 transition metals missed by 0.4 eV per atom on average, and a compound carries its elements' errors in proportion.", "A label such as F1 counts that element's sites, in the structure's order.", "The formation energy is relative to fcc Pd (ferromagnetic in r²SCAN, unlike the real metal; the moments lower that metal by about 10 meV per Pd atom), fcc Au and F₂ molecules.", "Our list of phases has no other structure of this formula, so none was compared.", "Its gap is called direct or indirect in the zone of the magnetic cell, which is twice as large as the crystal's primitive cell and folds its bands.", "With spin–orbit coupling a gap in r²SCAN is usually too narrow, so it needn't be nearer the real one than the gap without.", "r²SCAN can choose the wrong magnetic order, or give one to a crystal that really has none."], "caution": "Some of these results are doubtful; see the notes after them.", "values": {"formation_energy_eV_per_atom": -1.264, "energy_above_hull_meV_per_atom": 53, "cohesive_energy_eV_per_atom": 2.86, "band_gap_eV": 0.55, "gap_is_direct": false, "least_direct_gap_eV": 0.82, "density_g_per_cm3": 6.35, "volume_Å3_per_atom": 13.65, "magnetic_order": "antiferromagnetic", "kind_of_order_is_decided_in_this_method": false, "net_moment_μB_per_formula_unit": 0.0, "formation_energy_with_spin_orbit_eV_per_atom": -1.272, "band_gap_with_spin_orbit_eV": 0.42, "dimensions_of_bonding": 2, "is_polar": false, "nearest_neighbours_Å": {"Pd–F": 1.91, "Au–F": 2.09}, "neighbours": {"Pd": "6 F (2 at 1.91, 2 at 1.94 and 2 at 1.95 Å) [PdF₆ octahedron]", "Au": "6 F (2 at 2.09, 2 at 2.12 and 2 at 2.54 Å)", "F1": "1 Pd at 1.95 Å and 1 Au at 2.09 Å (Pd–F–Au 136°)", "F2": "1 Pd at 1.94 Å and 1 Au at 2.12 Å (Pd–F–Au 125°)", "F3": "1 Pd at 1.91 Å and 1 Au at 2.54 Å (Pd–F–Au 139°)"}, "shortest_distances_of_other_pairs_Å": {"Pd–Au": 3.6}, "lowest_mixture_of_other_formulas": [{"formula": "AuF3", "space_group": "P6_122", "share_of_atoms": 0.5, "formation_energy_eV_per_atom": -1.152, "structure_is_from": "the Materials Project"}, {"formula": "PdF3", "space_group": "R-3", "share_of_atoms": 0.5, "formation_energy_eV_per_atom": -1.483, "structure_is_from": "our own calculations"}], "energy_above_that_mixture_meV_per_atom": 53}, "structure": {"cell": {"a": 4.916, "b": 5.009, "c": 5.384, "alpha": 92.28, "beta": 109.15, "gamma": 116.63}, "sites": [["Pd", "1a", 0, 0, 0], ["Au", "1g", 0, 0.5, 0.5], ["F", "2i", 0.1441, 0.7547, 0.2236], ["F", "2i", 0.1897, 0.9282, 0.757], ["F", "2i", 0.4044, 0.3558, 0.2225]], "relaxed_in": "r²SCAN", "before_relaxation": {"source": "a calculated one from the Open Quantum Materials Database", "space_group": "R-3", "cell": {"a": 4.858, "c": 13.832}, "sites": [["Pd", "3a", 0, 0, 0], ["Au", "3b", 0, 0, 0.5], ["F", "18f", 0.0176, 0.3763, 0.4138]]}}, "notes_on_the_results": {"notes": ["DFT reaches this structure both by itself and after a learned potential has taken the relaxation's first steps. No distortion of lower symmetry was looked for, except any that an order of spins or orbitals brings, so the crystal may be unstable against one.", "The lowest orders lie so close that the rougher and the final runs rank them differently, so the kind of order isn't decided.", "The crystal's relaxation began in space group R-3 with 8 atoms in the primitive cell, and didn't keep that symmetry.", "Through its 6 F, Pd shares corners with 6 Au. Through its 6 F, Au shares corners with 6 Pd.", "The strongest bonds, judged by their lengths, form layers, and the shortest contact between those is Au–F at 2.54 Å.", "Against the structure on which the magnetic orders were first compared, the lowest one's relaxation strains the crystal by up to 9.4% and shifts atoms by up to 0.27 Å.", "Without a U, the gap in r²SCAN of a compound with moments on an open d shell can be several times too narrow."]}, "run_times": {"relaxation_and_ground_state": ["The learned potential PET-MAD, first guess at the structure, which DFT may not use (8 atoms): 11 s on 4 vCPUs (Intel Xeon).", "r²SCAN single point, 12 runs (8 atoms): from 7 s (245 k-points, light settings) to 12 s (400 k-points, spin-polarised, light settings) on 4 vCPUs (AMD EPYC), summing to 1.9 min.", "r²SCAN single point, 17 runs (spin-polarised): from 7 s (8 atoms, 196 k-points, light settings) to 35 s (32 atoms, 100 k-points, light settings) on 16 vCPUs, summing to 3.9 min.", "r²SCAN relaxation, 7 runs (spin-polarised): from 5 s (8 atoms, 162 k-points, 2 steps) to 52 s (16 atoms, 168 k-points, 11 steps) on 16 vCPUs (AMD EPYC), summing to 2.8 min.", "r²SCAN single point with band energies, 3 runs (16 atoms, spin-polarised): from 12 s (60 k-points, bands at 13 k-points) to 72 s (400 k-points, bands at 305 k-points) on 16 vCPUs (AMD EPYC), summing to 2.0 min.", "r²SCAN+SOC single point with band energies, 2 runs (16 atoms, 60 k-points): 30 s (bands at 13 k-points) and 37 s (with a search for the band edges over many further k-points) on 16 vCPUs (AMD EPYC).", "Together these used 2.7 vCPU-hours."]}}